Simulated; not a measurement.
{"formula": "Fe3Ir", "space_group": "Fm-3m", "property": "surface energy and work function", "of": {"face": "(1 0 0)", "terminations": ["2 Fe, with FeIr at 1.47 Å beneath it as cut", "FeIr, with 2 Fe at 1.47 Å beneath it as cut"]}, "method": {"name": "r²SCAN on a slab", "program": "dft", "known_error": "In our r²SCAN tests on four faces of Fe and Ni, work functions were 0.25 to 1.0 eV too low, and Fe's mean surface energy matched measurement; other magnets' are untested."}, "notes": ["The slab was started in the crystal's magnetic order, and no other was tried at the face.", "The surface stress is rough: in our test on one face of a metal, it went from 0.8 to 1.9 N/m with the mesh and the thickness.", "The moments are sizes, for each element's outermost atoms, however deep those lie. Each is within a sphere whose radius is about 0.4 of its atom's shortest bond, so a change in that bond at the face changes the value by that alone.", "The cut breaks 34.7 Fe–Fe (2.55 to 2.94 Å) and 34.7 Fe–Ir (2.55 to 2.94 Å) bonds per nm², for the two new faces together.", "The slab's two sides differ, so its energy and stress are their means, and any pair of numbers is in the order of the terminations.", "The slab is bare and stoichiometric. A learned potential (PET-OMat) chose its cut and starting positions, from which r²SCAN relaxed it, with its middle held. A reconstruction may have been missed, and no other thickness was tried.", "The values leave out spin–orbit coupling.", "The remaining notes are on the crystal's structure and ground state.", "r²SCAN puts the magnetic metals Cr, Fe and Co too low in energy beside many of their compounds, so one that has been made can seem unstable, most of all where that element is among its competing phases.", "The magnetic orders were compared without spin–orbit coupling, which is strong on Ir, and can change which is lowest.", "r²SCAN can give a metal moments that are too large, or that the real one lacks, and can choose the wrong order."], "caution": "Some of these results are doubtful; see the notes after them.", "structure": {"cell": {"a": 5.882}, "sites": [["Fe", "4a", 0, 0, 0], ["Fe", "8c", 0.25, 0.25, 0.25], ["Ir", "4b", 0.5, 0.5, 0.5]], "relaxed_in": "r²SCAN", "starting_structure": "a calculated one from the Alexandria database", "slab": {"atoms": 16, "thickness_A": 11.8, "surface_cell": {"a": 4.16, "b": 4.16, "gamma": 90.0}}}, "values": {"mean_surface_energy_J_per_m2": 2.81, "work_function_eV": [3.53, 4.26], "mean_tensile_surface_stress_averaged_over_directions_N_per_m": 2.6, "outer_atoms_move_out_from_slab_middle_A": [{"Fe": -0.06}, {"Fe": 0.11, "Ir": -0.09}], "moment_within_spheres_of_topmost_atoms_μB": [{"Fe": 3.27, "Ir": 0.85}, {"Fe": 3.37, "Ir": 1.01}], "their_moment_within_spheres_in_the_crystal_μB": [{"Fe": 3.08, "Ir": 0.9}, {"Fe": 2.89, "Ir": 0.9}]}, "ground_state": {"method": "r²SCAN", "program": "dft", "energy_above_hull_meV_per_atom": 7, "magnetic_order": "ferromagnetic"}, "notes_on_the_results": {"notes": ["Those differ slightly, which adds to the error of any difference between the runs, and can by itself fail a check.", "Another cut of this face gives 2.89 J/m².", "The remaining notes are on the crystal's structure and ground state.", "The crystal lies 7 meV per atom above another structure of this formula, one built by analogy with a form of Fe₃Co, in space group P4/mmm."]}, "run_times": {"this_property": ["The learned potential PET-OMat, first guess at the structure, which DFT may not use (4 atoms): 8 s on 4 vCPUs (AMD EPYC).", "The learned potential PET-OMat, screening and relaxations of candidate slabs, 3 runs (at most 96 atoms): from 28 s (1 face) to 41 s (7 faces) on 16 vCPUs, summing to 1.8 min.", "r²SCAN relaxation in a fixed cell, 4 runs (spin-polarised, cell with vacuum): from 17 s (12 atoms, 81 k-points, 4 steps) to 2.3 min (32 atoms, 45 k-points, 6 steps) on 16 vCPUs (AMD EPYC), summing to 3.9 min.", "r²SCAN single point, 6 runs (spin-polarised): from 18 s (12 atoms, 169 k-points, cell with vacuum) to 1.8 min (32 atoms, 91 k-points, cell with vacuum) on 16 vCPUs (AMD EPYC), summing to 5.8 min.", "r²SCAN single point, 3 runs (4 atoms, spin-polarised): from 58 s (3,887 k-points) to 2.0 min (4,160 k-points) on 4 vCPUs (AMD EPYC), summing to 4.0 min.", "r²SCAN relaxation in a fixed cell (16 atoms, 81 k-points, spin-polarised, cell with vacuum, 6 steps): 8.0 min on 16 vCPUs (AMD EPYC).", "r²SCAN single point (16 atoms, 169 k-points, spin-polarised, cell with vacuum): 2.1 min on 16 vCPUs (AMD EPYC).", "Together these used 6.0 vCPU-hours.", "These runs were for 5 cuts of its faces together."]}}